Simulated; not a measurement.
{"formula": "GaPSeS3", "space_group": "P1", "property": "point defect", "of": {"defect": "interstitial H"}, "method": {"name": "HSE06 supercell at one k-point, with the atoms held where r²SCAN left them after a search in PBEsol, and corrected for its size", "program": "VASP 6.6.1, with our DFT code for the band gap and the permittivities, and pydefect 0.10.1 for the correction", "known_error": "Hydrogen's levels were 0.09 eV from measured ones on average in eight semiconductors, though in wide gaps it came out deep where a shallow state is also seen."}, "notes": ["Charges from +1 to −1 were calculated, in a supercell of 48 atoms whose images lie 11.2 Å apart. There, at one mean-value k-point, away from Γ, VASP relaxed twelve defect structures with PBEsol, and then, with r²SCAN, the best at each charge that the defect held. A relaxation stops, often at its first step in the second functional, once it is predicted to gain under 4 meV more in the first or 8 meV in the second, and that gain is counted. One that runs out of steps may have up to 50 meV left. The size correction (after Kumagai and Oba) uses a static permittivity of 7.6 to 9.2 by axis.", "Only its likeliest places were calculated, so a lower one may have been missed. Only the nearest neighbours are listed, so longer bonds may be left out.", "The remaining notes are on the crystal's structure and ground state.", "The gap in r²SCAN is typically 20 to 30% too narrow, by our tests."], "caution": "Some of these results are doubtful; see the notes after them.", "values": {"host_band_gap_eV": 3.14, "stable_charges": [1, -1], "transition_levels": [{"charges": "+1/-1", "above_valence_band_eV": 1.85, "below_conduction_band_eV": 1.29}]}, "structure": {"cell": {"a": 5.611, "b": 5.718, "c": 5.937, "alpha": 117.49, "beta": 118.06, "gamma": 90.1}, "sites": [["Ga", "1a", 0, 0, 0], ["P", "1a", 0.2567, 0.7616, 0.5057], ["Se", "1a", 0.8854, 0.4092, 0.2509], ["S", "1a", 0.1543, 0.0935, 0.7446], ["S", "1a", 0.3552, 0.8577, 0.2605], ["S", "1a", 0.5937, 0.6569, 0.7444]], "relaxed_in": "r²SCAN", "starting_structure": "a calculated one from the Open Quantum Materials Database"}, "ground_state": {"method": "r²SCAN", "program": "our DFT code", "energy_above_hull_meV_per_atom": 3, "magnetic_order": "none"}, "notes_on_the_results": {"notes": ["VASP then ran HSE06 on three of the defect's structures and on the perfect cell, with the atoms held. Those are the states that were stable in r²SCAN or might become so, and the hybrid hasn't tested any other charge. The valence-band top is the perfect cell's highest level, moved by r²SCAN's step from its k-point to the true top, and the gap of 3.1 eV is HSE06's by our DFT code.", "As the Fermi level rises through the gap, the defect's charge goes from +1 to −1. (+1/−1) lies 1.85 eV above the valence-band top and 1.29 eV below the conduction-band bottom. It takes more than one electron at once (negative U), and there the charge 0 lies 0.12 eV higher.", "Counting from the valence-band top, the study from r²SCAN's energies, in the same gap, has (+1/−1) at 1.78 eV.", "At a charge of +1, it has 1 S at 1.36 Å. At a charge of −1, it has 1 Se at 1.48 Å.", "HSE06 often makes so wide a gap too narrow, by a few tenths of an eV or, in the widest, by over 2 eV, so levels may lie further from one edge or both than is given, and one just inside the true gap may be missed."]}, "run_times": {"this_property": ["Our DFT code, r²SCAN single point (6 atoms, 4×4×4 k-mesh): 14 s on 4 vCPUs (Intel Xeon).", "Our DFT code, HSE06 single point with band energies (6 atoms, 4×4×4 k-mesh, bands at 2 k-points): 35 s on 16 vCPUs (AMD EPYC).", "Our DFT code, r²SCAN single point with band energies (6 atoms, 5×5×5 k-mesh, bands at 4 k-points): 23 s on 4 vCPUs (Intel Xeon).", "Our DFT code, r²SCAN DFPT Γ-point phonons, permittivity and Born charges with their ground state (6 atoms, 120 k-points, further k-points of its own for the field's response): 30 s on 16 vCPUs (AMD EPYC).", "pydefect, finite-size charge corrections, 14 runs: 2 to 4 s each on 4 vCPUs, summing to 38 s.", "Its runs, timed or not, include those on the perfect crystal, and the semilocal search for the defect's structures."]}}